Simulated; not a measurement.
{"formula": "ScZrAu2", "space_group": "Pm", "property": "Mössbauer parameters", "of": {"nucleus": "197Au"}, "method": {"name": "r²SCAN", "program": "dft", "known_error": "Those of linear gold(I) were 11 to 38% too small, and those of square-planar gold(III) up to 1.9 mm/s off, most of all where the measured one is near zero."}, "notes": ["Spin–orbit coupling is left out, which can move the gradients at and beside Au. In our tests it moved some heavy elements' by next to nothing, and Bi's in Bi₂Se₃ by over half.", "The line was fitted to shifts from −1.47 to +2.45 mm/s, so one outside that range may be further off."], "values": {"sites": {"Au1": {"isomer_shift_mm_per_s": null, "quadrupole_splitting_mm_per_s": 2.53, "Vzz_1e21_V_per_m2": 23.6, "asymmetry": 0.22, "Vzz_axis": "at 86° to its shortest bond (to Sc)"}, "Au2": {"isomer_shift_mm_per_s": null, "quadrupole_splitting_mm_per_s": 3.21, "Vzz_1e21_V_per_m2": 29.4, "asymmetry": 0.43, "Vzz_axis": "at 87° to its shortest bond (to Zr)"}}}, "structure": {"cell": {"a": 3.465, "b": 4.432, "c": 5.472, "beta": 106.01}, "sites": [["Sc", "1a", 0, 0, 0], ["Zr", "1b", 0.2691, 0.5, 0.5713], ["Au", "1a", 0.7173, 0, 0.4618], ["Au", "1b", 0.5456, 0.5, 0.1057]], "relaxed_in": "r²SCAN", "starting_structure": "a calculated one, made by putting other elements into a structure from the Materials Project or the Crystallography Open Database and relaxing it with the learned potential PET-OMat"}, "ground_state": {"method": "r²SCAN", "program": "dft", "energy_above_hull_meV_per_atom": 12, "magnetic_order": "none"}, "notes_on_the_results": {"notes": ["The parameters are for atoms at rest. Velocities are for the γ ray of 77.3 keV. The splitting has the sign of eQVzz, for the ground level's tabulated quadrupole moment Q of +547 mb (Stone, IAEA, INDC(NDS)-0833, 2021). A site's number counts its element's sites in the structure's order.", "At Au1 the isomer shift comes out as +6.32 mm/s.", "At Au2 the isomer shift comes out as +6.29 mm/s.", "By Löwdin's projections in the DFT code, Au1's d orbitals hold 9.51 electrons, and dxy + dx²−y² − (dxz + dyz)/2 − dz² is −0.03, with z along the axis of Vzz; Au2's d orbitals hold 9.53 electrons, and dxy + dx²−y² − (dxz + dyz)/2 − dz² is −0.05, with z along the axis of Vzz. These counts move charge from anions to cations, so they compare only between sites with like neighbours, and to about 0.03 electron. A positive imbalance makes Vzz more positive, but uneven p orbitals, which aren't counted, often outweigh it.", "The isomer shift is against a source in Pt, from the density at the nucleus by a straight line that is fitted to the measured shifts of 12 sites. It misses those by nearly a fifth of their range, so the shift isn't given as a value."]}, "run_times": {"this_property": ["r²SCAN single point with electric field gradients (4 atoms, 12,672 k-points): 2.1 min on 16 vCPUs (Intel Xeon).", "r²SCAN single point with electric field gradients on a coarser k-mesh as a check (4 atoms, 4,992 k-points): 6.7 min on 4 vCPUs (Intel Xeon).", "r²SCAN single point (4 atoms, 2,520 k-points): 26 s on 16 vCPUs (AMD EPYC).", "Together these used 68 vCPU-minutes."]}}